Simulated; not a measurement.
{"material": "amorphous Dy₂Sr₂O₅ on GaN", "family": "amorphous insulators on GaN and silicon carbide", "design": {"channel": "GaN", "host": "Dy", "guest": "Sr", "share": 0.5, "nitrogen": 0}, "what": "one cell of amorphous Dy₂Sr₂O₅", "formula": "Dy22Sr22O55", "method": "Quenched from the melt with the learned potential PET-MAD, which also gave the vibrations, and relaxed with its cell in r²SCAN (our DFT code). The gap with vibrations is from one snapshot, so its difference from the gap at rest is noisy. A gap is at Γ. It passes over one filled level for every 20 anions, and up to as many empty ones that are spread over fewer than ten atoms. The optical permittivity is from r²SCAN in VASP.", "check_against_measurements": {"summary": "Barriers for holes were compared with 18 photoemission values from three groups, mostly of simple oxides on GaN. A change of insulator within one group's values was 0.63 eV off, against 1.03 eV for predicting no change, but among the metal oxides alone it was hardly better than predicting no change. Barriers for electrons failed the same check (1.6 eV off, no better than no change), and oxynitrides, the interface's own dipole and the other properties are unchecked.", "properties": {"barrier for holes": {"bar": "missed, with an error in a change of 0.63 eV, where 0.5 was allowed and predicting no change gives 1.03", "least_change_taken_as_resolved": "0.65 eV"}}, "failed": {"barrier for electrons": "an error in a change of 1.63 eV, against a bar of 0.50 and 1.60 for predicting no change"}}, "known_limit": "Against 12 measured cases on GaN and SiC, ten of this method's conduction edges were within about 0.8 eV, as often high as low. MgO's was about 3 eV too low, and that of an oxide of Al and Ti 1.5 eV too high. So a change in the barrier for electrons between insulators was no better than predicting none. Where our DFT code holds a lanthanide's 4f shell in the core, it uses pslibrary's PAW files with an added f projector. That projector was set by agreement with VASP, so a repeat in VASP isn't wholly independent.", "caveats": ["The learned potential treated Dy as Y. DFT has Dy with its 4f shell in the core, so the edges leave out any 4f levels.", "By our own rule, a cell is partly crystallised if its cations' strongest Bragg peak is over half a perfect crystal's. Glassy ones have 0.15 to 0.4 of it, and some lie between.", "The hybrid's gaps of these glasses can miss those of real films by about 2 eV either way. Silica's is 9.9 eV against a measured 8.9 (Afanas'ev and Stesmans, 2000), and MgO's barriers on GaN are 2.3 eV for holes and 0.1 for electrons, against a measured 1.2 and 2.8 (Supardan and colleagues, 2019)."], "quench_ps": 13.8, "partly_crystallised": false, "density_g_cm3": 5.93, "optical_permittivity_zz": 3.37, "gap_ev": {"r2scan": 3.122, "hse06": 4.056, "dielectric_dependent_pbe0": 5.183, "dielectric_dependent_pbe0_with_vibrations": 4.975}, "cations": {"Dy": {"anions_around": 5.545, "median_bond_angstrom": 2.242}, "Sr": {"anions_around": 5.591, "median_bond_angstrom": 2.548}}, "largest_force_left_ev_angstrom": 0.039, "structure_from_learned_potential": {"lattice_angstrom": [[12.151, 0.0, 0.0], [0.0, 12.151, 0.0], [0.0, 0.0, 12.151]], "sites_fractional": [["Dy", 0.2805, 0.4041, 0.3546], ["O", 0.5448, 0.3057, 0.5338], ["O", 0.3032, 0.5025, 0.5122], ["Sr", 0.9711, 0.1932, 0.9793], ["Dy", 0.1329, 0.224, 0.2085], ["Sr", 0.7062, 0.1276, 0.8232], ["Sr", 0.5481, 0.2209, 0.3534], ["Dy", 0.9984, 0.48, 0.4766], ["O", 0.109, 0.3637, 0.4078], ["O", 0.5423, 0.2282, 0.1327], ["O", 0.5917, 0.8156, 0.8682], ["Dy", 0.3568, 0.5654, 0.1537], ["O", 0.4736, 0.0233, 0.3119], ["Sr", 0.8315, 0.9188, 0.6012], ["O", 0.7111, 0.3489, 0.2378], ["Sr", 0.7009, 0.3875, 0.615], ["Dy", 0.4434, 0.4685, 0.8463], ["O", 0.0202, 0.9008, 0.6566], ["Dy", 0.2636, 0.6872, 0.4532], ["Sr", 0.4149, 0.2358, 0.9804], ["O", 0.6708, 0.0536, 0.0127], ["O", 0.3065, 0.5867, 0.8233], ["Sr", 0.8596, 0.6986, 0.3863], ["O", 0.2844, 0.8427, 0.3292], ["Sr", 0.7133, 0.6722, 0.7547], ["Dy", 0.7129, 0.3895, 0.8834], ["Sr", 0.4922, 0.7964, 0.3156], ["O", 0.046, 0.3489, 0.863], ["Sr", 0.4169, 0.7105, 0.6867], ["Dy", 0.7398, 0.8938, 0.945], ["Dy", 0.9459, 0.3523, 0.7054], ["O", 0.1878, 0.216, 0.0183], ["Sr", 0.6504, 0.6859, 0.0724], ["O", 0.8175, 0.7211, 0.9317], ["Dy", 0.0341, 0.7168, 0.6334], ["Dy", 0.303, 0.0305, 0.3401], ["O", 0.6154, 0.8663, 0.1607], ["Dy", 0.2265, 0.0371, 0.9881], ["O", 0.035, 0.1289, 0.3596], ["O", 0.0249, 0.5228, 0.6619], ["Dy", 0.7206, 0.2047, 0.1227], ["O", 0.2697, 0.2138, 0.3495], ["O", 0.8669, 0.8941, 0.408], ["O", 0.3332, 0.8478, 0.8107], ["O", 0.3148, 0.0996, 0.8227], ["Sr", 0.4539, 0.2124, 0.6885], ["Dy", 0.9937, 0.9124, 0.8527], ["O", 0.3156, 0.3451, 0.8053], ["O", 0.0133, 0.5695, 0.0519], ["O", 0.0473, 0.7857, 0.2241], ["Sr", 0.2146, 0.4735, 0.6804], ["Sr", 0.2149, 0.9454, 0.6755], ["Sr", 0.0837, 0.5766, 0.2419], ["O", 0.5542, 0.3137, 0.8401], ["O", 0.0594, 0.7373, 0.8237], ["Sr", 0.0539, 0.9271, 0.3954], ["Dy", 0.5643, 0.4217, 0.1629], ["O", 0.8813, 0.3551, 0.5307], ["O", 0.7972, 0.2717, 0.9775], ["O", 0.518, 0.613, 0.1987], ["O", 0.085, 0.0669, 0.8591], ["O", 0.2208, 0.7438, 0.62], ["O", 0.546, 0.5483, 0.7133], ["O", 0.6777, 0.488, 0.0306], ["O", 0.8449, 0.7239, 0.6077], ["O", 0.2039, 0.028, 0.1818], ["Dy", 0.2263, 0.7342, 0.8959], ["O", 0.5484, 0.0523, 0.7395], ["Dy", 0.9404, 0.7447, 0.0753], ["Dy", 0.1999, 0.836, 0.165], ["O", 0.8039, 0.4921, 0.7711], ["Dy", 0.1787, 0.2216, 0.8087], ["O", 0.9148, 0.511, 0.3262], ["Dy", 0.5396, 0.0237, 0.1426], ["O", 0.2176, 0.0351, 0.5012], ["O", 0.2035, 0.4009, 0.1859], ["O", 0.8128, 0.713, 0.1872], ["Sr", 0.8559, 0.4564, 0.1459], ["O", 0.9026, 0.9187, 0.0278], ["O", 0.4448, 0.7043, 0.4853], ["Sr", 0.1755, 0.4282, 0.9955], ["O", 0.4553, 0.4068, 0.3075], ["O", 0.2669, 0.6922, 0.0709], ["O", 0.1101, 0.2669, 0.6503], ["O", 0.1464, 0.8759, 0.9903], ["Sr", 0.9544, 0.5744, 0.8626], ["O", 0.7932, 0.2717, 0.7398], ["O", 0.9619, 0.2635, 0.1649], ["Dy", 0.137, 0.1982, 0.4829], ["O", 0.8227, 0.9612, 0.8047], ["O", 0.0623, 0.6622, 0.4554], ["Dy", 0.4676, 0.953, 0.8578], ["O", 0.724, 0.1089, 0.269], ["O", 0.2682, 0.5871, 0.3033], ["Sr", 0.4939, 0.5066, 0.4864], ["O", 0.408, 0.0188, 0.0208], ["Sr", 0.801, 0.9327, 0.2281], ["Sr", 0.8704, 0.2475, 0.3496], ["O", 0.415, 0.4419, 0.0284]]}, "structure_after_r2scan": {"lattice_angstrom": [[12.177, 0.241, 0.211], [0.241, 12.096, -0.376], [0.211, -0.376, 12.154]], "sites_fractional": [["Dy", 0.2684, 0.4031, 0.3468], ["O", 0.5459, 0.3085, 0.5298], ["O", 0.3177, 0.5218, 0.5007], ["Sr", 0.9714, 0.1993, 0.9656], ["Dy", 0.1138, 0.2059, 0.2065], ["Sr", 0.7093, 0.1271, 0.8298], ["Sr", 0.5441, 0.2199, 0.3487], ["Dy", 0.9902, 0.4872, 0.4917], ["O", 0.1341, 0.3831, 0.471], ["O", 0.548, 0.2314, 0.1252], ["O", 0.6035, 0.8199, 0.8697], ["Dy", 0.3609, 0.5873, 0.1471], ["O", 0.4709, 0.026, 0.3034], ["Sr", 0.8214, 0.9174, 0.6216], ["O", 0.7021, 0.3599, 0.241], ["Sr", 0.6933, 0.3822, 0.6269], ["Dy", 0.4372, 0.4651, 0.84], ["O", 0.0177, 0.9011, 0.6493], ["Dy", 0.2715, 0.6895, 0.4413], ["Sr", 0.4218, 0.2333, 0.9727], ["O", 0.6843, 0.0631, 0.0167], ["O", 0.3067, 0.5836, 0.801], ["Sr", 0.8512, 0.7016, 0.3989], ["O", 0.2887, 0.8403, 0.3115], ["Sr", 0.719, 0.6675, 0.7632], ["Dy", 0.7113, 0.3906, 0.8842], ["Sr", 0.4996, 0.8105, 0.3139], ["O", 0.0485, 0.3541, 0.8686], ["Sr", 0.4118, 0.6937, 0.67], ["Dy", 0.744, 0.8936, 0.9595], ["Dy", 0.9457, 0.3472, 0.7083], ["O", 0.1856, 0.2134, 0.0152], ["Sr", 0.654, 0.6844, 0.0741], ["O", 0.8184, 0.7129, 0.9436], ["Dy", 0.0392, 0.7195, 0.6358], ["Dy", 0.2983, 0.0307, 0.3306], ["O", 0.6404, 0.8778, 0.1455], ["Dy", 0.2375, 0.0355, 0.9783], ["O", 0.0233, 0.1388, 0.3615], ["O", 0.0299, 0.5256, 0.6681], ["Dy", 0.738, 0.2071, 0.1263], ["O", 0.2525, 0.2129, 0.3412], ["O", 0.8551, 0.8979, 0.4232], ["O", 0.3383, 0.8452, 0.8028], ["O", 0.3274, 0.0975, 0.8176], ["Sr", 0.4639, 0.2014, 0.6811], ["Dy", 0.9998, 0.9129, 0.8668], ["O", 0.3218, 0.3383, 0.7883], ["O", 0.018, 0.5691, 0.0577], ["O", 0.0366, 0.797, 0.2293], ["Sr", 0.2188, 0.457, 0.6553], ["Sr", 0.2111, 0.9518, 0.6728], ["Sr", 0.068, 0.5848, 0.2542], ["O", 0.5572, 0.3102, 0.8349], ["O", 0.0626, 0.7391, 0.8239], ["Sr", 0.0455, 0.9203, 0.4212], ["Dy", 0.5578, 0.4163, 0.1588], ["O", 0.882, 0.3581, 0.539], ["O", 0.7941, 0.2755, 0.9745], ["O", 0.516, 0.6242, 0.2037], ["O", 0.0984, 0.0608, 0.8538], ["O", 0.22, 0.7529, 0.6071], ["O", 0.5563, 0.5416, 0.7242], ["O", 0.6703, 0.4879, 0.0352], ["O", 0.8467, 0.7182, 0.6108], ["O", 0.2054, 0.0297, 0.173], ["Dy", 0.2311, 0.7356, 0.8868], ["O", 0.5656, 0.0426, 0.7309], ["Dy", 0.9346, 0.7372, 0.0834], ["Dy", 0.1878, 0.8437, 0.1587], ["O", 0.8138, 0.4855, 0.7806], ["Dy", 0.1856, 0.2226, 0.8105], ["O", 0.909, 0.4992, 0.3372], ["Dy", 0.5476, 0.0328, 0.1347], ["O", 0.214, 0.0356, 0.4941], ["O", 0.1533, 0.3827, 0.208], ["O", 0.814, 0.6868, 0.196], ["Sr", 0.8446, 0.4686, 0.1541], ["O", 0.9075, 0.9119, 0.0367], ["O", 0.45, 0.7102, 0.4702], ["Sr", 0.168, 0.4227, 0.0181], ["O", 0.445, 0.4015, 0.3004], ["O", 0.2726, 0.7041, 0.0585], ["O", 0.1043, 0.2449, 0.6603], ["O", 0.1505, 0.8825, 0.9857], ["Sr", 0.9671, 0.57, 0.8635], ["O", 0.7985, 0.2623, 0.7385], ["O", 0.9348, 0.2362, 0.1606], ["Dy", 0.1298, 0.2006, 0.4839], ["O", 0.8311, 0.9612, 0.8217], ["O", 0.0562, 0.6645, 0.4543], ["Dy", 0.4755, 0.948, 0.8433], ["O", 0.7159, 0.1178, 0.2746], ["O", 0.2562, 0.5792, 0.2878], ["Sr", 0.5035, 0.5056, 0.4578], ["O", 0.4222, 0.0235, 0.0099], ["Sr", 0.8119, 0.9458, 0.2417], ["Sr", 0.8553, 0.2619, 0.3562], ["O", 0.4007, 0.4453, 0.0263]]}, "run_times": ["r²SCAN and HSE06 on the channel's crystal in our DFT code (4 atoms): 11 s on 16 vCPUs (Intel Xeon).", "melt, quench and vibrations of the glass with PET-MAD, 6 runs (99 atoms): 1,717 to 1,892 s each on 4 vCPUs (AMD EPYC).", "r²SCAN relaxation of the glass in our DFT code, 6 runs (99 atoms): 137 to 1,111 s each on 16 vCPUs (AMD EPYC, Intel Xeon).", "levels of the glass in our DFT code, once with HSE06 and twice with dielectric-dependent PBE0, 6 runs (99 atoms): 268 to 713 s each on 16 vCPUs (AMD EPYC, Intel Xeon).", "melt and quench of the insulator on the channel with PET-MAD, 10 runs (276 atoms): 581 to 1,395 s each on 16 vCPUs (AMD EPYC, Intel Xeon).", "r²SCAN relaxation of the stack in our DFT code, 10 runs (366 atoms): 501 to 1,278 s each on 16 vCPUs (AMD EPYC, Intel Xeon)."]}